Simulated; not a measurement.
{"formula": "Ca3Cu2Zn2Bi4", "space_group": "P-3m1", "property": "plasma frequency and Fermi velocity", "method": {"name": "r²SCAN+rVV10", "program": "The DFT code and BoltzTraP2 26.3.1", "known_error": "In our tests on 28 metals, its plasma frequencies missed the measured ones by 13% in the median and were mostly too high, most of all in the magnets Fe and FeSn, at 1.7 and 2.6 times the measured."}, "caution": "Some of these results are doubtful; see the notes after them.", "values": {"plasma_frequency_eV": null, "rms_fermi_velocity_1e5_m_per_s": null, "resistivity_times_mean_free_path_1e-16_ohm_m2": null}, "structure": {"cell": {"a": 4.543, "c": 15.679}, "sites": [["Ca", "1a", 0, 0, 0], ["Ca", "2c", 0, 0, 0.2613], ["Cu", "2d", "1/3", "2/3", 0.1389], ["Zn", "2d", "1/3", "2/3", 0.5623], ["Bi", "2d", "1/3", "2/3", 0.3818], ["Bi", "2d", "1/3", "2/3", 0.8708]], "relaxed_in": "r²SCAN+rVV10", "starting_structure": "a calculated one from the Alexandria database"}, "ground_state": {"method": "r²SCAN+rVV10", "program": "dft", "energy_above_hull_meV_per_atom": 86, "magnetic_order": "none"}, "notes_on_the_results": {"notes": ["The sums over the Fermi surface are at 300 K, without spin–orbit coupling. The plasma frequency is Drude's, unscreened. All electrons are taken to have one mean free path λ, which isn't calculated. Correlations that make electrons heavier are left out. The figures below failed a check, so they are only a guide, and aren't given as values.", "The plasma frequency is 1.27 eV in the ab plane and 0.31 along c, with a root mean square of 1.06. The root-mean-square velocity is 6.09 × 10⁵ m/s. On their own k-mesh, these sums have 0.029 states per eV and atom at the Fermi level.", "The resistivity times λ is 209 × 10⁻¹⁶ Ω m² in the ab plane and 2100 along c, with a harmonic mean of 298. A product of over 999 isn't given as a value, since it is only rough, and the k-mesh's noise can make it far too low.", "These figures aren't settled: between the two densest k-meshes that were used, the lowest, the middle and the highest plasma frequency differ by 0.00, 0.08 and 0.08 eV, and their root mean square by 6%.", "These figures fail our check of the slopes at some points, where the interpolated ones are about 6% too shallow."]}, "run_times": {"this_property": ["r²SCAN+rVV10 single point with band energies, 26 runs (11 atoms, 225 k-points): from 13 s (bands at 36 k-points) to 1.9 min (bands at 1,432 k-points) on 16 vCPUs, summing to 19 min.", "BoltzTraP2, band interpolation and Boltzmann transport, 5 runs (11 atoms, 7 bands): from 2 s (36 irreducible k-points) to 18 s (1,554 irreducible k-points) on 4 vCPUs (AMD EPYC), summing to 28 s.", "BoltzTraP2, band interpolation and Boltzmann transport, 2 runs (11 atoms, 7 bands): 2.1 min (5,030 irreducible k-points) and 17 min (14,322 irreducible k-points) on 32 vCPUs.", "Together these used 15 vCPU-hours."]}}